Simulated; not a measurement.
{"formula": "ZnAl2Te2Se2", "space_group": "P1", "property": "electric field gradients and quadrupole couplings", "method": {"name": "r²SCAN+rVV10", "program": "dft", "known_error": "In our tests on 74 crystals, 83 quadrupole couplings of various elements lay typically 10% from the measured ones, and within 25% four times in five, though small ones can be far off."}, "notes": ["The gradients are for atoms at rest. Vzz is the tensor's principal value of largest size. A coupling is the size of eQVzz/h, for the isotope's tabulated quadrupole moment Q (Stone, IAEA, INDC(NDS)-0833, 2021). A site's number counts its element's sites in the structure's order.", "Spin–orbit coupling is left out, which can move the gradients at and beside Te. In our tests it moved some heavy elements' by next to nothing, and Bi's in Bi₂Se₃ by over half.", "The remaining notes are on the crystal's structure and ground state.", "The gap in r²SCAN+rVV10 is typically 20 to 30% too narrow, by our tests.", "With spin–orbit coupling a gap in r²SCAN+rVV10 is usually too narrow, so it needn't be nearer the real one than the gap without."], "values": {"sites": {"Zn": {"Vzz_1e21_V_per_m2": 0.38, "asymmetry": 0.44, "isotope": "67Zn", "quadrupole_coupling_size_MHz": 1.12, "highest_NQR_line_MHz": 0.326}, "Al1": {"Vzz_1e21_V_per_m2": -0.189, "asymmetry": 0.6, "Vzz_axis": "at 24° to its shortest bond (to Se)", "isotope": "27Al", "quadrupole_coupling_size_MHz": 0.671, "highest_NQR_line_MHz": 0.19}, "Al2": {"Vzz_1e21_V_per_m2": -0.25, "asymmetry": 0.22, "Vzz_axis": "at 34° to its shortest bond (to Se)", "isotope": "27Al", "quadrupole_coupling_size_MHz": 0.87, "highest_NQR_line_MHz": 0.259}, "Te1": {"Vzz_1e21_V_per_m2": -24.3, "asymmetry": 0.32}, "Te2": {"Vzz_1e21_V_per_m2": -24.4, "asymmetry": 0.32}, "Se1": {"Vzz_1e21_V_per_m2": -15.8, "asymmetry": 0.36}, "Se2": {"Vzz_1e21_V_per_m2": -15.8, "asymmetry": 0.3}}}, "structure": {"cell": {"a": 5.733, "b": 5.808, "c": 6.93, "alpha": 113.56, "beta": 114.03, "gamma": 90.07}, "sites": [["Zn", "1a", 0, 0, 0], ["Al", "1a", 0.502, 0.4652, 0.0053], ["Al", "1a", 0.726, 0.2356, 0.5032], ["Te", "1a", 0.1307, 0.6093, 0.7305], ["Te", "1a", 0.8967, 0.8536, 0.275], ["Se", "1a", 0.3724, 0.3689, 0.259], ["Se", "1a", 0.6094, 0.1067, 0.7481]], "relaxed_in": "r²SCAN+rVV10", "starting_structure": "a calculated one from the Open Quantum Materials Database"}, "ground_state": {"method": "r²SCAN+rVV10", "program": "dft", "energy_above_hull_meV_per_atom": 17, "magnetic_order": "none"}, "notes_on_the_results": {"notes": ["By Löwdin's projections, Al1's p orbital along the axis of Vzz holds 0.55 electrons, and the two across it 0.60 each on average; Al2's p orbital along the axis of Vzz holds 0.57 electrons, and the two across it 0.59 each on average. These counts move charge from anions to cations, so they compare only between sites with like neighbours, and to about 0.03 electron. In our tests an imbalance of under 0.2 electron followed the gradient poorly."]}, "run_times": {"this_property": ["r²SCAN+rVV10 single point with electric field gradients (7 atoms, 240 k-points): 16 s on 16 vCPUs (AMD EPYC).", "r²SCAN+rVV10 single point (7 atoms, 240 k-points): 16 s on 16 vCPUs (AMD EPYC).", "Together these used 8.5 vCPU-minutes."]}}